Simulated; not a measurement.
{"stack_from_the_bottom_up": "Mo(110) | about 7.5 O atoms per nm² | Ru(0001)", "subject": "The electrical resistance and the adhesion of a join that holds foreign atoms, such as an etch, a precursor or the air leaves, as at the floor of a via in a chip's wiring.", "series": ["Mo(110) | about 7.5 O atoms per nm² | another conductor (what changes is that conductor, and with it the match of the lattices)", "Ru(0001) | about 7.5 O atoms per nm² | another conductor (what changes is that conductor, and with it the match of the lattices)", "O between Mo(110) and Ru(0001) (what changes is its amount)", "About 7.5 foreign atoms per nm² between Mo(110) and Ru(0001) (what changes is their element)"], "method": {"structure": "Plane-wave PAW r²SCAN in our DFT code, at 0 K, with a smooth cutoff centred on 540 eV and no spin–orbit coupling. The slab has 153 atoms and 97 Å², with vacuum beyond it and a dipole correction. Its crystals share one plane lattice, at which each bulk was relaxed along the normal. Each lead's outer planes keep that bulk's spacing, and the upper ones move as one block. The rest was relaxed with 10 k-points in the plane and 0.2 eV of Gaussian smearing, without spin.", "search": "The learned potentials PET-MAD-XS and PET-MAD proposed forms, in 1,305 relaxations and short anneals. Those varied each crystal's translation and twin, the foreign atoms' places, and the number of each lead's atoms at its face (by whole formula units), which come from or go to its bulk. 3 of 4 independent searches ended within 0.01 J/m² of PET-MAD's lowest. r²SCAN relaxed 12 forms, and the lowest that kept both leads' crystals whole is given. The faces, their orientation and the repeat were chosen, and the foreign atoms were kept at the join and from forming a gas's molecules, so their loss wasn't tried.", "resistance": "Landauer transmission at zero bias between two semi-infinite perfect crystals, from plane-wave PAW DFT in our DFT code, in r²SCAN, PBEsol and LAK (the meta-GGA of Lebeda, Aschebrock and Kümmel), all on one structure. The junction's potential comes from a slab of 313 atoms, with about 15 Å or more of each crystal, k-points that span 38 Å or more, a Gaussian smearing of 0.1 eV and no search for lower electronic states. Each crystal's potential comes from a bulk run of its own. The plane waves fade out smoothly around 540 eV in r²SCAN, 510 eV in PBEsol and 570 eV in LAK. The conductance per area, G, is averaged over the electrons' energies at 300 K, with the atoms at rest, and is summed over 50 inequivalent k-points in r²SCAN, on a fixed mesh of 12×8. With G₁ and G₂ the perfect crystals' ballistic conductances, the specific resistance is 1/G − (1/G₁ + 1/G₂)/2, a formula that takes the arriving electrons' directions to be randomised. 1 fΩ m² is 10⁻¹⁵ Ω m².", "adhesion": "The work of separation is the least that was found for a cut at the join, with the foreign atoms free to take any place on either face, so a fast crack may need more. The leads' atoms only relax after each such move, though that can rebuild a face. None comes from or goes to the bulk on parting, so the faces keep any vacancies of the join. The potentials relaxed 1,062 partings, and r²SCAN their best 6. Those came from two independent searches, whose works differed by 0.02 J/m² (0.6%). They tried other places for the foreign atoms only in cuts that ran among them or within about a plane of the nearest, though then from any depth, and only relaxed the other cuts. Since that had left out the cut between the two conductors, two more searches tried other places there too, in 1,350 partings. r²SCAN relaxed 5 of those, and none was over 0.01 J/m² lower. Each half keeps the stack's plane lattice, and was shaken and relaxed by r²SCAN, with no other search for reconstructions. The energies are single points with 18 k-points and 0.15 eV of smearing, extrapolated to none, each with a search for lower electronic states, which tries other magnetic orders in r²SCAN only. PBEsol and RPBE use r²SCAN's structures, scaled evenly to their own mean volume of the two leads."}, "checks_and_errors": {"resistance": "This method missed its lab check. On sharp joins of 27 pairs of elemental metals, the main method differed from the resistances measured in cold, mostly sputtered multilayers by a factor of 1.8 on average, with 16 too high, and several off by over threefold. A magnet counted by a quarter of the sum of its two spins' resistances. Without the 4 pairs that mix most in those samples the mean factor was 1.6. Where two pairs' measurements differ by over 75%, it ordered them rightly 83% of the time. Through a layer of h-BN it was many orders of magnitude under the one measurement, whose transferred sheet may not have been in clean contact. We found no usable measurement for a conducting liner, a residue or a compound's join. As a second code, SIESTA with TBtrans repeated 88 of our smaller junctions in PBEsol, on the same structures and by the same formula. Of those, 53 had a liner or residue, and 81 were drawn at random. It gave no result on 2 more. It hadn't finished 2 more. Our DFT code's whole resistance differed from SIESTA's by a median 1.9%, and by at most 17%.", "adhesion": "Works of adhesion missed our lab check, on 12 similar pairs, nearly all with Cu. Clean cells at 0 K differed from the measurements, most of which were made hot, by 99% of their size on average (10 too high).", "our_tests_of_these_stacks": "In 12 stacks, longer leads with refined k-points moved the resistance by under 4%, but by 9% through graphene. In eight, denser k-points moved the work by under 1%. The structure is far less sure. Nearly tied forms have differed twofold in resistance. In ten such joins a repeat of 1.6 to 2 times the area, with nearly the same amount, changed the resistance by a median 11% and by up to 33%. It changed the work by a median 11% and by up to 43%, except that the weakest join's doubled. Those changes include any misses of the searches. In 12 drawn at random, a search of twice the effort from another seed ended over 0.01 J/m² lower twice and higher twice, by up to 0.09 J/m² (about 4% of a typical work). ", "limits": "A join with foreign atoms is in the lowest form that was found with the conductors' faces free to rearrange, and not as a process would leave it. Leads of one conductor are aligned or twinned, so their clean join has no ordinary grain boundary and little or no resistance, whereas two conductors' has its own. The repeat is too small for wide islands. Semilocal functionals can make an oxide or a halide conduct too well."}, "layers_in_r²SCAN": {"lower Mo": {"crystal": "bcc", "surface_cells": 14, "principal_strains_in_the_plane_percent": [-0.3, -1.3], "strain_along_the_normal_percent": 0.8}, "O": {"atoms": {"O": 7}, "atoms_per_nm2": 7.2, "range_of_their_heights_A": 0.35}, "upper Ru": {"crystal": "hcp", "surface_cells": 15, "principal_strains_in_the_plane_percent": [1.4, 0.3], "strain_along_the_normal_percent": -0.5, "least_angle_between_its_closest_rows_and_those_of_the_crystal_below_deg": 11}, "atoms_added_to_the_lower_and_the_upper_lead's_perfect_face": [1, 0]}, "resistance": {"by_method": {"r²SCAN": {"specific_resistance_fOhm_m2": 1.47, "conductance_per_fOhm_m2": 0.4559, "perfect_crystal's_ballistic_conductance_per_fOhm_m2": {"lower Mo": 1.18, "upper Ru": 1.67}, "percent_of_channels_reflected": {"lower Mo": 61.4, "upper Ru": 72.7}, "percent_that_must_reflect_for_want_of_a_channel_at_the_same_wavevector_of_this_cell": {"lower Mo": 0.0, "upper Ru": 29.0}, "change_in_the_resistance_on_every_other_k_point_percent": -1.4}, "PBEsol": {"specific_resistance_fOhm_m2": 1.37, "conductance_per_fOhm_m2": 0.4797, "perfect_crystal's_ballistic_conductance_per_fOhm_m2": {"lower Mo": 1.22, "upper Ru": 1.66}, "percent_of_channels_reflected": {"lower Mo": 60.7, "upper Ru": 71.0}, "percent_that_must_reflect_for_want_of_a_channel_at_the_same_wavevector_of_this_cell": {"lower Mo": 0.0, "upper Ru": 26.0}, "change_in_the_resistance_on_every_other_k_point_percent": -1.5}, "LAK": {"specific_resistance_fOhm_m2": 1.58, "conductance_per_fOhm_m2": 0.4317, "perfect_crystal's_ballistic_conductance_per_fOhm_m2": {"lower Mo": 1.14, "upper Ru": 1.68}, "percent_of_channels_reflected": {"lower Mo": 62.1, "upper Ru": 74.3}, "percent_that_must_reflect_for_want_of_a_channel_at_the_same_wavevector_of_this_cell": {"lower Mo": 0.0, "upper Ru": 32.0}, "change_in_the_resistance_on_every_other_k_point_percent": -1.5}}, "range_across_methods_as_percent_of_their_mean": 14.0, "what_it_adds_to_a_via_of_10_by_10_nm_in_r²SCAN_ohm": 14.7}, "adhesion": {"the weakest cut": {"work_of_separation_J_m2": {"r²SCAN": 2.77, "PBEsol": 2.92, "RPBE": 1.95}, "O_atoms_on_each_half": {"lower": 4, "upper": 3}, "outer_layers_of_each_relaxed_half_ending_at_its_face": {"lower": "14 Mo / 14 Mo / 4 O", "upper": "15 Ru / 15 Mo / 3 O"}, "work_functions_of_the_parted_faces_in_r²SCAN_eV": {"lower half": 4.72, "upper half": 4.9}}}, "other_low_forms": [{"r²SCAN_energy_over_the_given_form_J_m2": 0.01, "atoms_added_to_the_lower_and_the_upper_lead's_perfect_face": [0, 0], "r²SCAN_specific_resistance_fOhm_m2": 1.37}, {"r²SCAN_energy_over_the_given_form_J_m2": 0.012, "r²SCAN_specific_resistance_fOhm_m2": 1.44}], "with_copper_for_comparison": {"Cu(111) | about 7.5 O atoms per nm² | Cu(111)": {"specific_resistance_fOhm_m2": {"r²SCAN": 1.27, "PBEsol": 1.19, "LAK": 1.32}, "work_of_separation_J_m2": {"r²SCAN": 1.55, "PBEsol": 1.49, "RPBE": 0.67}}}, "bonds_and_charges_in_r²SCAN": {"O": {"its_atoms": {"O": {"atoms": 7, "mean_bader_charge_e": -1.23}}, "their_neighbours": {"O-O": {"shortest_A": 2.48}, "O-Mo": {"shortest_A": 2.0, "within_2.53_A": {"for_each_atom": 5.1, "mean_A": 2.13}}, "O-Ru": {"shortest_A": 3.29}}, "the_leads'_atoms_that_it_touches_beyond_that_range": {"Mo": {"atoms": 24, "mean_bader_charge_e": 0.46}}}, "the leads' deeper relaxed planes": {"lower Mo": {"Mo": {"atoms": 17, "mean_bader_charge_e": 0.04}}, "upper Ru": {"Ru": {"atoms": 30, "mean_bader_charge_e": 0.0}}}, "net_bader_charge_e_per_nm2": {"O": -8.9}}, "notes": ["From the bottom up, the repeat's layers of atoms around the O are 14 Mo / 14 Mo / 7 O / 15 Mo / 15 Ru, with 2.2, 1.5, 1.3 and 2.2 Å between their mean heights. The plane there that the fewest bonds between the leads' atoms cross has 25% as many as in the lower crystal, counting a bond as fading from 2.77 to 3.1 Å."], "structure": {"about": "The relaxed slab. Its first 28 atoms and its next 30 are perfect crystal, which the lower and the upper lead continue.", "cell_A": [[8.1495, 0.0, 0.0], [1.434, 11.8579, 0.0], [0.0, 0.0, 34.0]], "atoms_A": [["Mo", 6.026, 1.694, 8.745], ["Mo", 6.915, 4.235, 8.745], ["Mo", 7.805, 6.776, 8.745], ["Mo", 8.694, 9.317, 8.745], ["Mo", 0.0, 0.0, 8.745], ["Mo", 0.889, 2.541, 8.745], ["Mo", 1.779, 5.082, 8.745], ["Mo", 2.668, 7.623, 8.745], ["Mo", 3.558, 10.164, 8.745], ["Mo", 3.013, 0.847, 8.745], ["Mo", 3.902, 3.388, 8.745], ["Mo", 4.792, 5.929, 8.745], ["Mo", 5.681, 8.47, 8.745], ["Mo", 6.571, 11.011, 8.745], ["Mo", 7.532, 2.117, 6.5], ["Mo", 8.422, 4.658, 6.5], ["Mo", 1.162, 7.199, 6.5], ["Mo", 2.051, 9.74, 6.5], ["Mo", 1.506, 0.423, 6.5], ["Mo", 2.396, 2.964, 6.5], ["Mo", 3.285, 5.505, 6.5], ["Mo", 4.175, 8.046, 6.5], ["Mo", 5.064, 10.587, 6.5], ["Mo", 4.519, 1.27, 6.5], ["Mo", 5.409, 3.811, 6.5], ["Mo", 6.298, 6.352, 6.5], ["Mo", 7.188, 8.893, 6.5], ["Mo", 8.077, 11.434, 6.5], ["Ru", 6.752, 8.94, 24.581], ["Ru", 4.035, 8.94, 24.581], ["Ru", 1.319, 8.94, 24.581], ["Ru", 8.125, 11.312, 24.581], ["Ru", 5.409, 11.312, 24.581], ["Ru", 2.692, 11.312, 24.581], ["Ru", 8.065, 1.826, 24.581], ["Ru", 5.348, 1.826, 24.581], ["Ru", 2.632, 1.826, 24.581], ["Ru", 1.288, 4.197, 24.581], ["Ru", 6.721, 4.197, 24.581], ["Ru", 4.005, 4.197, 24.581], ["Ru", 2.662, 6.569, 24.581], ["Ru", 8.095, 6.569, 24.581], ["Ru", 5.378, 6.569, 24.581], ["Ru", 5.391, 8.147, 26.703], ["Ru", 2.674, 8.147, 26.703], ["Ru", 8.107, 8.147, 26.703], ["Ru", 6.764, 10.519, 26.703], ["Ru", 4.048, 10.519, 26.703], ["Ru", 1.331, 10.519, 26.703], ["Ru", 6.704, 1.032, 26.703], ["Ru", 3.987, 1.032, 26.703], ["Ru", 1.271, 1.032, 26.703], ["Ru", 8.077, 3.404, 26.703], ["Ru", 5.361, 3.404, 26.703], ["Ru", 2.644, 3.404, 26.703], ["Ru", 1.301, 5.775, 26.703], ["Ru", 6.734, 5.775, 26.703], ["Ru", 4.017, 5.775, 26.703], ["Mo", 2.627, 1.868, 15.908], ["Mo", 4.024, 4.191, 15.965], ["Mo", 5.343, 6.602, 15.989], ["Mo", 6.717, 9.015, 15.959], ["Mo", 5.369, 11.299, 15.85], ["Mo", 5.291, 1.741, 16.013], ["Mo", 6.689, 4.182, 16.179], ["Mo", 8.038, 6.572, 16.196], ["Mo", 8.104, 11.366, 15.776], ["Mo", 2.788, 11.38, 15.927], ["Mo", 8.055, 1.751, 15.989], ["Mo", 1.336, 4.158, 16.106], ["Mo", 2.724, 6.521, 16.069], ["Mo", 4.09, 8.956, 16.048], ["Mo", 3.006, 0.83, 13.369], ["Mo", 3.779, 3.363, 13.335], ["Mo", 4.713, 5.98, 13.336], ["Mo", 5.55, 8.552, 13.343], ["Mo", 6.556, 11.024, 13.302], ["Mo", 6.054, 1.635, 13.234], ["Mo", 6.96, 4.251, 13.091], ["Mo", 7.806, 6.817, 13.093], ["Mo", 8.539, 9.332, 13.148], ["Mo", 8.119, 0.094, 13.215], ["Mo", 0.924, 2.497, 13.272], ["Mo", 1.861, 5.054, 13.094], ["Mo", 2.734, 7.578, 13.027], ["Mo", 3.627, 10.206, 13.323], ["Mo", 4.526, 1.271, 11.033], ["Mo", 5.417, 3.813, 11.017], ["Mo", 6.29, 6.37, 11.003], ["Mo", 7.157, 8.913, 10.99], ["Mo", 8.074, 11.441, 10.986], ["Mo", 7.537, 2.113, 10.981], ["Mo", 8.435, 4.649, 10.979], ["Mo", 1.16, 7.213, 10.952], ["Mo", 2.025, 9.758, 10.991], ["Mo", 1.498, 0.417, 11.008], ["Mo", 2.407, 2.928, 10.982], ["Mo", 3.309, 5.472, 10.956], ["Mo", 4.179, 8.049, 10.986], ["Mo", 5.05, 10.598, 11.022], ["Ru", 5.404, 8.151, 18.186], ["Ru", 2.696, 8.126, 18.222], ["Ru", 8.085, 8.144, 18.252], ["Ru", 6.778, 10.532, 18.124], ["Ru", 4.052, 10.528, 18.152], ["Ru", 1.333, 10.578, 18.211], ["Ru", 6.699, 1.009, 18.126], ["Ru", 3.969, 1.025, 18.166], ["Ru", 1.273, 1.04, 18.159], ["Ru", 8.083, 3.386, 18.218], ["Ru", 5.343, 3.388, 18.215], ["Ru", 2.68, 3.4, 18.186], ["Ru", 1.314, 5.766, 18.221], ["Ru", 6.707, 5.777, 18.254], ["Ru", 4.04, 5.769, 18.192], ["Ru", 6.742, 8.964, 20.355], ["Ru", 4.041, 8.949, 20.351], ["Ru", 1.324, 8.955, 20.357], ["Ru", 8.112, 11.315, 20.343], ["Ru", 5.416, 11.31, 20.313], ["Ru", 2.701, 11.319, 20.337], ["Ru", 8.056, 1.818, 20.355], ["Ru", 5.346, 1.81, 20.339], ["Ru", 2.628, 1.824, 20.35], ["Ru", 1.293, 4.19, 20.36], ["Ru", 6.722, 4.192, 20.374], ["Ru", 4.004, 4.198, 20.378], ["Ru", 2.669, 6.568, 20.369], ["Ru", 8.098, 6.569, 20.386], ["Ru", 5.37, 6.579, 20.39], ["Ru", 5.393, 8.154, 22.472], ["Ru", 2.676, 8.152, 22.473], ["Ru", 8.107, 8.155, 22.472], ["Ru", 6.766, 10.525, 22.469], ["Ru", 4.049, 10.526, 22.459], ["Ru", 1.334, 10.529, 22.467], ["Ru", 6.702, 1.033, 22.461], ["Ru", 3.985, 1.029, 22.463], ["Ru", 1.274, 1.033, 22.463], ["Ru", 8.079, 3.399, 22.476], ["Ru", 5.359, 3.394, 22.47], ["Ru", 2.645, 3.394, 22.468], ["Ru", 1.303, 5.775, 22.481], ["Ru", 6.733, 5.774, 22.48], ["Ru", 4.018, 5.772, 22.478], ["O", 1.545, 10.409, 14.607], ["O", 5.535, 3.277, 14.589], ["O", 2.575, 8.181, 14.935], ["O", 6.696, 5.717, 14.621], ["O", 8.175, 8.102, 14.813], ["O", 1.213, 5.784, 14.883], ["O", 8.059, 3.458, 14.813], ["Mo", 1.3, 8.997, 16.245]]}, "run_times": ["r²SCAN relaxation of a bulk crystal, in our DFT code, 2 runs (1 to 2 atoms): 4 to 13 s each on 8 vCPUs (AMD EPYC).", "r²SCAN relaxation of the bulk crystals on their common plane lattice, in our DFT code (2 atoms): 76 s on 8 vCPUs (AMD EPYC).", "search for the stack's forms with the learned potentials PET-MAD-XS and PET-MAD, 4 runs (153 atoms): 2,044 to 4,075 s each on 16 vCPUs (AMD EPYC, Intel Xeon).", "r²SCAN relaxation of the stack, in our DFT code, 12 runs (150 to 153 atoms): 37 to 62 s each on one H200.", "r²SCAN single point of a strained bulk crystal, in our DFT code, 2 runs (1 to 2 atoms): 60 to 63 s each on 8 vCPUs (AMD EPYC).", "r²SCAN single point, in our DFT code, 5 runs (60 to 153 atoms): 37 to 127 s each on one H200.", "search for the weakest cut with the learned potentials PET-MAD-XS and PET-MAD, 4 runs (153 atoms): 253 to 648 s each on 16 vCPUs (AMD EPYC, Intel Xeon).", "r²SCAN relaxation of one of the parted halves, in our DFT code, 12 runs (56 to 97 atoms): 11 to 19 s each on one H200.", "r²SCAN relaxation of one of the parted halves, in our DFT code, 10 runs (75 to 78 atoms): 127 to 843 s each on 16 vCPUs (AMD EPYC, Intel Xeon).", "PBEsol relaxation of a bulk crystal, in our DFT code (1 atoms): 7 s on 8 vCPUs (AMD EPYC).", "PBEsol relaxation of a bulk crystal, in our DFT code (2 atoms): 8 s on 16 vCPUs (AMD EPYC).", "PBEsol single point, in our DFT code, 3 runs (60 to 153 atoms): 25 to 52 s each on one H200.", "RPBE relaxation of a bulk crystal, in our DFT code (1 atoms): 6 s on 8 vCPUs (AMD EPYC).", "RPBE relaxation of a bulk crystal, in our DFT code (2 atoms): 6 s on 16 vCPUs (AMD EPYC).", "RPBE single point, in our DFT code, 3 runs (60 to 153 atoms): 28 to 64 s each on one H200.", "r²SCAN transmission in our DFT code, 3 runs (312 to 313 atoms): 237 to 258 s each on one H200.", "PBEsol transmission in our DFT code (313 atoms): 198 s on one H200.", "LAK transmission in our DFT code (313 atoms): 254 s on one H200."]}